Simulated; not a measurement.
{"formula": "KPb2Cl5", "space_group": "P2_1/c", "property": "an insulator's quasiparticle gap, as photoemission measures it", "method": {"name": "G₀W₀, starting from the crystal as relaxed in r²SCAN+rVV10", "program": "dft", "settings": {"start": "r²SCAN"}, "as_run": ["G₀W₀ from r²SCAN, by the DFT code, on the structure that r²SCAN+rVV10 relaxed in the DFT code, with the screening's full dependence on frequency and without spin–orbit coupling or phonons."], "by_quantity": ["band gap, least direct gap: G₀W₀ from r²SCAN"], "in_general": "One step of many-body perturbation theory corrects a starting functional's band edges for screened exchange and correlation. Excitons, phonons and spin–orbit coupling, which usually lower absorption edges, are left out. Started from r²SCAN it averaged 0.1 eV above 24 simple solids' measured gaps, and started from HSE06 0.3, scattering by 0.2. From r²SCAN, shallow filled d levels left gaps too narrow, by 1.4 eV in CuCl and 0.5 in ZnO, probably partly because our basis is incomplete. The DFT code calculates the quasiparticle levels. Our own scripts extrapolate them in plane waves and k-points, interpolate the corrections onto the crystal's denser bands, and for heavy atoms may estimate spin–orbit coupling from its effect in r²SCAN."}, "notes": ["G₀W₀ from r²SCAN, by the DFT code, on the structure that r²SCAN+rVV10 relaxed in the DFT code, with the screening's full dependence on frequency and without spin–orbit coupling or phonons."], "structure": {"cell": {"a": 8.81, "b": 7.871, "c": 12.409, "beta": 89.98}, "sites": [["K", "4e", 0.0088, 0.0513, 0.3302], ["Pb", "4e", 0.2449, 0.5689, 0.4931], ["Pb", "4e", 0.5065, 0.0124, 0.3248], ["Cl", "4e", 0.0422, 0.1786, 0.0843], ["Cl", "4e", 0.2638, 0.6891, 0.7222], ["Cl", "4e", 0.2702, 0.156, 0.8113], ["Cl", "4e", 0.2747, 0.5386, 0.9988], ["Cl", "4e", 0.4571, 0.1671, 0.0978]], "relaxed_in": "r²SCAN+rVV10", "starting_structure": "a measured one from the Crystallography Open Database"}, "values": {"band_gap_by_G₀W₀_from_r²SCAN_in_eV": 5.63, "least_direct_gap_by_G₀W₀_from_r²SCAN_in_eV": 5.77, "excess_of_the_least_direct_gap_over_the_band_gap_by_G₀W₀_from_r²SCAN_in_eV": 0.14}, "notes_on_the_results": {"notes": ["Band gap by G₀W₀: 5.63 eV, indirect, from Γ to the zone-boundary point k = (0, 0.5, 0.5). The least direct gap is 5.77 eV, at a point near k = (0.06, 0.25, 0.2). Here k is in the reciprocal axes of the conventional cell.", "In r²SCAN without rVV10, G₀W₀'s two edge states lie 4.09 eV apart. With bare exact exchange in place of r²SCAN's exchange and correlation they would lie 10.7 eV apart, so screening takes back 5.1 eV. The quasiparticles' weights Z are 0.79 at the top and 0.83 at the bottom.", "Convergence: 8 k-points, with the screening and the empty bands cut off at 100 eV, give an unconverged 5.35 eV. Extrapolating the mesh, from 4 and 8 points, changes that by −0.01 eV. Extrapolating the basis, by runs with harder PAW files and cutoffs of up to 260 eV on a coarser mesh, and by a remainder that is fitted to higher cutoffs in small cells, changes it by +0.29 eV. The numerical error is about ±0.07 eV, mostly from the basis.", "Spin–orbit coupling narrows r²SCAN's gap by 0.67 eV, and with its effect on each edge G₀W₀ would give about 4.96 eV."], "on_the_method": {"caveats": ["The numerical error is about ±0.07 eV, mostly from the basis."], "uncertainty_of_the_calculation": {"band gap": "0.07 eV"}}}, "run_times": {"this_calculation": ["G₀W₀@r²SCAN quasiparticle energies with their ground state, 2 runs (32 atoms): 8.1 min (1 k-point, 2,278 bands, 105 eV screening cutoff) and 19 min (4 k-points, 2,098 bands, 100 eV screening cutoff) on 16 vCPUs (Intel Xeon).", "G₀W₀@r²SCAN quasiparticle energies with their ground state, 3 runs (32 atoms): from 11 min (1 k-point, 4,318 bands, 165 eV screening cutoff) to 59 min (1 k-point, 8,368 bands, 260 eV screening cutoff) on 60 vCPUs (Intel Xeon), summing to 83 min.", "G₀W₀@r²SCAN quasiparticle energies with their ground state (32 atoms, 1 k-point, 2,098 bands, 100 eV screening cutoff): 13 min on 4 vCPUs (AMD EPYC).", "r²SCAN+rVV10 single point with band energies, 2 runs (32 atoms, 18 k-points): 30 s (bands at 1 k-point) and 30 s (bands at 4 k-points) on 16 vCPUs.", "r²SCAN single point, 2 runs (32 atoms): 13 s (48 k-points) and 26 s (18 k-points) on 16 vCPUs (Intel Xeon).", "r²SCAN single point with band energies, 4 runs (32 atoms, 18 k-points): from 10 s (bands at 4 k-points) to 74 s (bands at 45 k-points) on 16 vCPUs, summing to 2.6 min.", "r²SCAN+SOC single point with band energies (32 atoms, 18 k-points, with a search for the band edges over many further k-points): 62 min on 16 vCPUs (AMD EPYC).", "Together these used 108 vCPU-hours."]}}